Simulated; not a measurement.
{"formula": "C20H6F10N2O2", "space_group": "P-1", "property": "electric field gradients and quadrupole couplings", "method": {"name": "r²SCAN+rVV10", "program": "dft", "known_error": "In our tests on 74 crystals, 83 quadrupole couplings of various elements lay typically 10% from the measured ones, and within 25% four times in five, though small ones can be far off."}, "notes": ["The gradients are for atoms at rest. Vzz is the tensor's principal value of largest size. A coupling is the size of eQVzz/h, for the isotope's tabulated quadrupole moment Q (Stone, IAEA, INDC(NDS)-0833, 2021). A site's number counts its element's sites in the structure's order.", "Our tests had no ²H, and no ¹⁴N in a molecule. Where water or a CH₃, NH₃ or NH₄ group turns, a measured coupling is an average, and can be far smaller.", "The remaining notes are on the crystal's structure and ground state.", "In a crystal of molecules, the gap in r²SCAN+rVV10 was typically 35 to 45% narrower than by G₀W₀ in our tests."], "values": {"sites": {"C1": {"Vzz_1e21_V_per_m2": 2.81, "asymmetry": 0.33}, "C2": {"Vzz_1e21_V_per_m2": 3.88, "asymmetry": 0.71}, "C3": {"Vzz_1e21_V_per_m2": 2.85, "asymmetry": 0.11}, "C4": {"Vzz_1e21_V_per_m2": 4.09, "asymmetry": 0.4}, "C5": {"Vzz_1e21_V_per_m2": -2.61, "asymmetry": 0.45}, "C6": {"Vzz_1e21_V_per_m2": 0.63, "asymmetry": 0.39}, "C7": {"Vzz_1e21_V_per_m2": -2.69, "asymmetry": 0.28}, "C8": {"Vzz_1e21_V_per_m2": 2.96, "asymmetry": 0.05}, "C9": {"Vzz_1e21_V_per_m2": 2.69, "asymmetry": 0.22}, "C10": {"Vzz_1e21_V_per_m2": 2.73, "asymmetry": 0.22}, "C11": {"Vzz_1e21_V_per_m2": 3.95, "asymmetry": 0.67}, "C12": {"Vzz_1e21_V_per_m2": 4.24, "asymmetry": 0.38}, "C13": {"Vzz_1e21_V_per_m2": 3.91, "asymmetry": 0.65}, "C14": {"Vzz_1e21_V_per_m2": 3.74, "asymmetry": 0.76}, "C15": {"Vzz_1e21_V_per_m2": 4.41, "asymmetry": 0.35}, "C16": {"Vzz_1e21_V_per_m2": 2.78, "asymmetry": 0.26}, "C17": {"Vzz_1e21_V_per_m2": 0.73, "asymmetry": 0.15}, "C18": {"Vzz_1e21_V_per_m2": 3.85, "asymmetry": 0.67}, "C19": {"Vzz_1e21_V_per_m2": 4.19, "asymmetry": 0.4}, "C20": {"Vzz_1e21_V_per_m2": 3.92, "asymmetry": 0.69}, "H1": {"Vzz_1e21_V_per_m2": 3.01, "asymmetry": 0.21, "isotope": "2H", "quadrupole_coupling_size_MHz": 0.208, "highest_NQR_line_MHz": 0.167}, "H2": {"Vzz_1e21_V_per_m2": 2.91, "asymmetry": 0.05, "isotope": "2H", "quadrupole_coupling_size_MHz": 0.201, "highest_NQR_line_MHz": 0.153}, "H3": {"Vzz_1e21_V_per_m2": 2.85, "asymmetry": 0.06, "isotope": "2H", "quadrupole_coupling_size_MHz": 0.197, "highest_NQR_line_MHz": 0.151}, "H4": {"Vzz_1e21_V_per_m2": 2.88, "asymmetry": 0.07, "isotope": "2H", "quadrupole_coupling_size_MHz": 0.199, "highest_NQR_line_MHz": 0.153}, "H5": {"Vzz_1e21_V_per_m2": 2.91, "asymmetry": 0.07, "isotope": "2H", "quadrupole_coupling_size_MHz": 0.201, "highest_NQR_line_MHz": 0.155}, "H6": {"Vzz_1e21_V_per_m2": 3.21, "asymmetry": 0.2, "isotope": "2H", "quadrupole_coupling_size_MHz": 0.222, "highest_NQR_line_MHz": 0.178}, "O1": {"Vzz_1e21_V_per_m2": -14.8, "asymmetry": 0.3, "isotope": "17O", "quadrupole_coupling_size_MHz": 9.16, "highest_NQR_line_MHz": 2.7}, "O2": {"Vzz_1e21_V_per_m2": -14.4, "asymmetry": 0.36, "isotope": "17O", "quadrupole_coupling_size_MHz": 8.91, "highest_NQR_line_MHz": 2.61}, "N1": {"Vzz_1e21_V_per_m2": -7.08, "asymmetry": 0.44, "Vzz_axis": "at 88° to the line to its nearest atom, an H", "isotope": "14N", "quadrupole_coupling_size_MHz": 3.5, "highest_NQR_line_MHz": 3.01}, "N2": {"Vzz_1e21_V_per_m2": -7.87, "asymmetry": 0.28, "Vzz_axis": "at 89° to the line to its nearest atom, an H", "isotope": "14N", "quadrupole_coupling_size_MHz": 3.89, "highest_NQR_line_MHz": 3.19}, "F1": {"Vzz_1e21_V_per_m2": 28.7, "asymmetry": 0.15}, "F2": {"Vzz_1e21_V_per_m2": 29.1, "asymmetry": 0.14}, "F3": {"Vzz_1e21_V_per_m2": 29.4, "asymmetry": 0.13}, "F4": {"Vzz_1e21_V_per_m2": 28.8, "asymmetry": 0.18}, "F5": {"Vzz_1e21_V_per_m2": 29.0, "asymmetry": 0.13}, "F6": {"Vzz_1e21_V_per_m2": 28.8, "asymmetry": 0.17}, "F7": {"Vzz_1e21_V_per_m2": 29.0, "asymmetry": 0.15}, "F8": {"Vzz_1e21_V_per_m2": 28.8, "asymmetry": 0.13}, "F9": {"Vzz_1e21_V_per_m2": 29.2, "asymmetry": 0.16}, "F10": {"Vzz_1e21_V_per_m2": 28.9, "asymmetry": 0.11}}}, "structure": {"cell": {"a": 4.924, "b": 10.166, "c": 17.649, "alpha": 101.94, "beta": 96.72, "gamma": 91.48}, "sites": [["C", "2i", 0.0369, 0.1426, 0.1747], ["C", "2i", 0.0476, 0.1491, 0.3176], ["C", "2i", 0.0464, 0.7908, 0.079], ["C", "2i", 0.0459, 0.89, 0.6189], ["C", "2i", 0.0712, 0.7739, 0.9422], ["C", "2i", 0.0714, 0.9032, 0.7587], ["C", "2i", 0.0964, 0.3445, 0.0747], ["C", "2i", 0.135, 0.3215, 0.9382], ["C", "2i", 0.1466, 0.8399, 0.0192], ["C", "2i", 0.2044, 0.3899, 0.015], ["C", "2i", 0.1941, 0.6255, 0.3003], ["C", "2i", 0.201, 0.6913, 0.3776], ["C", "2i", 0.2679, 0.9822, 0.6309], ["C", "2i", 0.2863, 0.9991, 0.769], ["C", "2i", 0.3867, 0.0372, 0.7063], ["C", "2i", 0.3829, 0.4602, 0.1926], ["C", "2i", 0.3788, 0.5291, 0.2762], ["C", "2i", 0.395, 0.6602, 0.4337], ["C", "2i", 0.4179, 0.4358, 0.5885], ["C", "2i", 0.4267, 0.4995, 0.6661], ["H", "2i", 0.0368, 0.5676, 0.8211], ["H", "2i", 0.1081, 0.8415, 0.1391], ["H", "2i", 0.2169, 0.3589, 0.8919], ["H", "2i", 0.2787, 0.9308, 0.0319], ["H", "2i", 0.3324, 0.4818, 0.0293], ["H", "2i", 0.3555, 0.8323, 0.8722], ["O", "2i", 0.2848, 0.1528, 0.1726], ["O", "2i", 0.4, 0.5567, 0.8351], ["N", "2i", 0.1372, 0.4184, 0.1525], ["N", "2i", 0.1538, 0.8269, 0.8796], ["F", "2i", 0.0072, 0.6628, 0.2487], ["F", "2i", 0.0264, 0.7866, 0.3972], ["F", "2i", 0.0745, 0.1605, 0.4529], ["F", "2i", 0.253, 0.2425, 0.3323], ["F", "2i", 0.231, 0.4656, 0.5346], ["F", "2i", 0.2458, 0.593, 0.684], ["F", "2i", 0.3638, 0.0191, 0.5708], ["F", "2i", 0.3983, 0.0605, 0.8402], ["F", "2i", 0.4038, 0.7213, 0.5079], ["F", "2i", 0.4023, 0.8727, 0.2815]], "relaxed_in": "r²SCAN+rVV10", "starting_structure": "a measured one from the Crystallography Open Database"}, "ground_state": {"method": "r²SCAN+rVV10", "program": "dft", "energy_above_hull_meV_per_atom": 314, "magnetic_order": "none"}, "notes_on_the_results": {"notes": ["By Löwdin's projections, N1's p orbital along the axis of Vzz holds 1.58 electrons, and the two across it 1.24 each on average; N2's p orbital along the axis of Vzz holds 1.60 electrons, and the two across it 1.24 each on average. These counts move charge from anions to cations, so they compare only between sites with like neighbours, and to about 0.03 electron. In our tests such counts followed large changes of a gradient, but not always those of about 10%.", "The remaining notes are on the crystal's structure and ground state.", "Its volume ends 5% smaller than in the measured structure from which it began. The calculation leaves out thermal and zero-point expansion."]}, "run_times": {"this_property": ["r²SCAN+rVV10 single point with electric field gradients (80 atoms, 56 k-points): 85 s on 16 vCPUs (Intel Xeon).", "r²SCAN+rVV10 single point (80 atoms, 56 k-points): 1.9 min on 16 vCPUs (Intel Xeon).", "Together these used 52 vCPU-minutes."]}}